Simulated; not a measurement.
{"formula": "GaAlO3", "space_group": "R32", "property": "point defect", "of": {"defect": "Si on Ga's site"}, "method": {"name": "r²SCAN supercell at one k-point, searched from several starting structures in PBEsol, corrected for its size, and set against HSE06's band edges, with the energies of the states that are stable or nearly so from a larger supercell of 190 atoms", "program": "VASP 6.6.1, with our DFT code for the band edges and the permittivity, and pydefect 0.10.1 for the correction", "known_error": "Twenty donors' levels were 0.15 eV from measured ones on average, but the seven deeper than 0.1 eV were 0.4 off and the worst 1.4; formation energies were 0.5 eV off for Schottky and Frenkel pairs, nearly all in halides, and a like calculation of neutral oxygen vacancies was 0.8 eV off; those tests had no larger supercell."}, "notes": ["Charges from +1 to −1 were calculated, in a supercell of 80 atoms whose images lie 9.8 Å apart. There, at one mean-value k-point, away from Γ, VASP relaxed eleven defect structures with PBEsol, and then, with r²SCAN, the best at each charge that the defect held. A relaxation stops, often at its first step in the second functional, once it is predicted to gain under 4 meV more in the first or 8 meV in the second, and that gain is counted. One that runs out of steps may have up to 50 meV left. The size correction (after Kumagai and Oba) uses a static permittivity of 10.7 to 14.9 by axis.", "The remaining notes are on the crystal's structure and ground state.", "The gap in r²SCAN is typically 20 to 30% too narrow, by our tests."], "caution": "Some of these results are doubtful; see the notes after them.", "structure": {"cell": {"a": 4.876, "c": 13.212}, "sites": [["Ga", "6c", 0, 0, 0.1043], ["Al", "6c", 0, 0, 0.3971], ["O", "9d", 0.3165, 0, 0], ["O", "9e", 0.7055, 0, 0.5]], "relaxed_in": "r²SCAN", "starting_structure": "an ordered model of a disordered alloy, made by putting other elements into a structure from the Materials Project or the Crystallography Open Database and relaxing it with the learned potential PET-OMat"}, "values": {"host_band_gap_eV": 6.02, "stable_charges": [1, 0], "transition_levels": [{"charges": "+1/0", "above_valence_band_eV": 5.99, "below_conduction_band_eV": 0.03, "kind": "shallow donor"}], "formation_energy_with_fermi_level_at_valence_band_top_eV": {"+1": -2.71, "0": 3.28}, "formation_energy_with_fermi_level_in_mid_gap_eV": 0.3, "growth_for_these_energies": {"favours_the_defect": "most", "chemical_potentials_from_elements_at_0_K_eV": {"Si": -2.4, "Ga": -0.18}, "in_equilibrium_with": ["the phases into which the crystal would decompose, in its place", "solid GaO from our own calculations", "solid Al₂SiO₅ from the Materials Project"]}}, "ground_state": {"method": "r²SCAN", "program": "our DFT code", "energy_above_hull_meV_per_atom": 20, "magnetic_order": "none"}, "notes_on_the_results": {"notes": ["Aligned by the mean electrostatic potential, HSE06's valence-band top lies 0.85 eV below r²SCAN's, and its conduction-band bottom 0.22 eV above r²SCAN's, whose gap is 4.96 eV with the supercell's settings. Unless it is said below, a deep level stays put while those edges move, so its depth changes by that edge's shift.", "With r²SCAN, VASP also relaxed the states that are stable or nearly so in a larger supercell, of 190 atoms whose images lie 13.0 Å apart, and corrected them likewise. That changed their energies by −0.05 eV at +1 and −0.03 eV at 0 with the electron trapped. In the larger cell the electron gains nothing by trapping itself. The results include those changes, while the structures and any other state's energy are the first cell's. Counting from the valence-band top, the first cell alone gave (+1/0) shallow, about 0.032 eV from the conduction-band bottom by a hydrogen-like model.", "The level (+1/0) is shallow: no deeper state of its electron was found by a search that began in PBEsol, and a hydrogen-like model with a calculated band mass of 0.34 free-electron masses binds it by roughly 0.032 eV.", "At a charge of +1, it has 6 O at 1.77 to 1.89 Å, where Ga had 6 O at 1.91 to 2.07 Å.", "These energies put the crystal 20 meV per atom above its competing phases of other formulas, which is within the functional's error, so it is taken as level with them, which narrows the chemical potentials' range or fixes them.", "With the Fermi level at the valence-band top, the formation energy is 10.48 eV at a charge of −1. By these runs that charge is never stable, and in a larger cell the defect may not keep it.", "O₂ is taken as no richer than at 1000 K and 1 bar, and all else is at 0 K. With the Fermi level less than 2.71 eV above the valence-band top its energy is below zero, so it would form until it had pushed the Fermi level back.", "Only the nearest neighbours are listed, so longer bonds may be left out. HSE06 often makes so wide a gap too narrow, by a few tenths of an eV or, in the widest, by over 2 eV, so levels may lie further from one edge or both than is given, and one just inside the true gap may be missed. The edges' error also passes into the formation energies of charged states, and of those with a shallow or localised carrier."]}, "run_times": {"this_property": ["Our DFT code, r²SCAN single point (10 atoms, 100 k-points): 5 s on 4 vCPUs (AMD EPYC).", "Our DFT code, HSE06 single point with band energies (10 atoms, 4×4×4 k-mesh, bands at 3 k-points): 18 s on 16 vCPUs (AMD EPYC).", "Our DFT code, r²SCAN single point with band energies (10 atoms, 6×6×6 k-mesh, bands at 4 k-points): 8 s on 4 vCPUs (AMD EPYC).", "Our DFT code, r²SCAN DFPT Γ-point phonons, permittivity and Born charges with their ground state (10 atoms, 100 k-points, further k-points of its own for the field's response): 11 s on 16 vCPUs (AMD EPYC).", "pydefect, finite-size charge corrections, 17 runs: 2 to 4 s each on 4 vCPUs (AMD EPYC), summing to 47 s.", "Its runs, timed or not, include those on the perfect crystal, and any on an element, but not those behind its hull of competing phases."]}}